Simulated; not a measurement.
{"formula": "Cs2WCl6", "space_group": "Fm-3m", "property": "lattice thermal conductivity", "of": {"temperature_K": 600}, "method": {"name": "the phonons' Boltzmann equation with three-phonon, four-phonon and isotope scattering but none by spins, and wave-like tunnelling between branches, on forces from r²SCAN+U+rVV10", "program": "The DFT code, phono3py 4.13 and FourPhonon 1.3, with our own scripts for the force constants", "known_error": "Our test against measurement left out runs that failed such a check."}, "notes": ["Wavevectors q are in the reciprocal axes of the conventional cell.", "The values leave out spin–orbit coupling.", "The remaining notes are on the crystal's structure and ground state.", "The magnetic orders were compared without spin–orbit coupling, which is strong on W, and can change which is lowest.", "r²SCAN+U+rVV10 can choose the wrong magnetic order, or give one to a crystal that really has none."], "caution": "Some of these results are doubtful; see the notes after them.", "structure": {"cell": {"a": 10.206}, "sites": [["Cs", "8c", 0.25, 0.25, 0.25], ["W", "4a", 0, 0, 0], ["Cl", "24e", 0.2354, 0, 0]], "relaxed_in": "r²SCAN+U+rVV10 (U = 3 eV on W)", "starting_structure": "a measured one from the Crystallography Open Database"}, "values": {"conductivity_W_per_m_K": null}, "ground_state": {"method": "r²SCAN+U+rVV10", "program": "dft", "energy_above_hull_meV_per_atom": 0, "magnetic_order": "antiferromagnetic"}, "notes_on_the_results": {"notes": ["Those differ slightly, which adds to the error of any difference between the runs, and can by itself fail a check.", "The conductivity isn't settled, since the fitted force constants miss the cubic forces by 25.7%, where the limit is 25%. That is a failure of the fit, which in a magnet or a metal can come of the electrons changing their state as the atoms move.", "In displacements as large as thermal motion's at 600 K the cubic forces are 34.3% of the harmonic ones, and we trust force constants of the lattice at rest only up to 30%. Its phonons' widths are on average 11.4% of their frequencies, where we trust this perturbation theory only up to 8%. Without four-phonon scattering, whose calculated rates are unsure once they are so high, the mean width would be 6.1%. The solution itself came to 0.45 W/(m K), as a mean over directions. That and the figures below may be far off, and count as no values. In our tests, crystals that were too anharmonic mostly came out at 0.4 to 0.9 times their measured conductivities, but CuI at 4 times. The force constants were fitted to the forces in 28 randomly displaced supercells, with Born charges found by perturbation theory with PBEsol+U, on the crystal as relaxed in that, with a U of 6.2 eV on W.", "The forces are those of the antiferromagnetic state that was calculated, at 0 K. Its spins or orbitals then have less symmetry than the crystal, so the fit averages the force constants over their domains, and misses the harmonic forces by 7.4%. Heat that the spins carry is left out, and so is their scattering of phonons. That scattering would lower the lattice's part, above all where the spins are disordered. In our test at 300 K, MnF₂, MnO and MnTe, and NiO and Fe₂O₃ with a U, came out at 0.7 to 1.4 times their measured conductivities, but Cr₂O₃ at 3.4 times.", "The heat capacity is 1.38 MJ/(m³ K). In displacements as large as classical thermal motion's, the cubic forces are 34% of the harmonic ones. The strongest bonds set that figure, which says little of a loosely held atom. Over all the modes, most of which carry little heat, the phonons' widths are on average 11.4% of their frequencies, and would be 6.1% without four-phonon scattering. Four-phonon collisions make 22% of the scattering of those that carry the heat.", "Half of the heat is carried by phonons below 27 cm⁻¹, and nine tenths below 60, in a spectrum that reaches 333 and whose widest gap runs from 173 to 226. Half is carried by free paths of over 5.2 nm, in modes that hold 1.6% of the heat capacity. Half is carried by phonons that are faster than 1.5 km/s, and half by those that live longer than 3.2 ps. These medians follow whichever modes still carry the heat, so more scattering can raise them.", "By frequency, in steps of 25 cm⁻¹ from zero, the shares of the heat are 48, 38, 6, 2, 0, 0, 0, 0, 0 and 2%, with 4% above 250. By branch, counted from the lowest at each wavevector, the first 6 carry 29, 25, 32, 1, 2 and 2%, and the other 21 together 9%.", "These are the 8 modes with the largest shares of the heat on this mesh of 1,331 wavevectors, each with its number of equivalent wavevectors, its frequency, speed and lifetime, and their joint share: branch 3 at q = (1/11, 1/11, 1/11), ×8, 14 cm⁻¹, 2.7 km/s, 14 ps, 5.8%; branch 3 at q = (2/11, 0, 0), ×6, 14 cm⁻¹, 2.2 km/s, 24 ps, 4.8%; branch 3 at q = (3/11, 1/11, 1/11), ×24, 25 cm⁻¹, 2.5 km/s, 4.8 ps, 3.6%; branch 1 at q = (3/11, 1/11, 1/11), ×24, 12 cm⁻¹, 1.7 km/s, 8.7 ps, 3.1%; branch 3 at q = (2/11, 2/11, 0), ×12, 22 cm⁻¹, 2.5 km/s, 5.6 ps, 2.2%; branch 1 at q = (4/11, 2/11, 0), ×24, 15 cm⁻¹, 1.8 km/s, 6.2 ps, 2.2%; branch 1 at q = (5/11, 3/11, 1/11), ×48, 19 cm⁻¹, 1.6 km/s, 3.6 ps, 2.0%; branch 2 at q = (5/11, 3/11, 1/11), ×48, 27 cm⁻¹, 1.6 km/s, 3.3 ps, 1.9%. The modes nearest Γ also stand for the longer waves that the mesh misses, so their shares, and those of the lowest frequencies, depend on the mesh. The four-phonon rates are sampled at random, so the lifetime and share of a mode that is scattered mostly that way can be far off.", "It would be 25% higher without four-phonon scattering, the same with one isotope of each element, and 2% lower by relaxation times, which treat every collision as resisting the flow. Tunnelling between modes gives 32% of it, or 0.14 W/(m K), which is left out of the shares of the heat above. Our own correction for the longest sound waves, which phono3py's mesh samples poorly, gives 6% of the conductivity. In grains of 100 nm, whose walls scatter every phonon, it is 0.42 W/(m K), or 93% as much. That includes 0.14 W/(m K) of tunnelling, which was calculated again with the walls' scattering added to the modes' widths. Of the heat in those grains, tunnelling aside, half is carried below 28 cm⁻¹ and nine tenths below 64, and the lowest three branches carry 85%. Tunnelling isn't calculated again for the mean values without four-phonon scattering and with one isotope of each element, but is held at 0.14 W/(m K).", "By the fitted force constants, the lowest optical mode at Γ is 56 cm⁻¹, with 98% of its kinetic energy on Cs; and the lowest mode of the waves that double the cell, at L, is 28 cm⁻¹, moving the atoms mostly across the wavevector, with 36% of its kinetic energy on Cs, 33% on W and 31% on Cl. Under 40 cm⁻¹ the fit can be off by tens of cm⁻¹, and can hide a weak instability. A mode can be low because its atoms are heavy, so these shares needn't show which atom is held most loosely.", "At 600 K its phonons are strongly damped. Heat then also shifts their frequencies, which is left out, and can change the value by a third or more.", "A separate calculation of its harmonic spectrum, by frozen waves, found no imaginary mode at its own wavevectors.", "The remaining notes are on the crystal's structure and ground state.", "The spins lie 7.2 Å or more apart and hardly couple, so they would be paramagnetic at all but the lowest temperatures.", "The gap in r²SCAN+U+rVV10 may be too narrow, but a U on Mo or W can also open a gap in a crystal that is really a metal."]}, "run_times": {"this_property": ["Drawing of randomly displaced supercells: 1 s on 4 vCPUs (Intel Xeon).", "r²SCAN+U+rVV10 single point, 29 runs (spin-polarised): from 52 s (54 atoms, 6 k-points) to 12 min (90 atoms, 2×2×2 k-mesh) on 16 vCPUs (AMD EPYC), summing to 2.4 h.", "r²SCAN+U+rVV10 single point, with its SCF unconverged, 3 runs (spin-polarised): from 25 min (72 atoms, 6 k-points) to 29 min (90 atoms, 4 k-points) on 16 vCPUs (AMD EPYC), summing to 81 min.", "r²SCAN+U+rVV10 single point, 3 runs (spin-polarised): from 33 min (72 atoms, 6 k-points) to 61 min (90 atoms, 4 k-points) on 32 vCPUs (AMD EPYC), summing to 2.4 h.", "PBEsol+U single point, 4 runs (18 atoms, spin-polarised): from 10 s (15 k-points, light settings) to 16 s (24 k-points) on 4 vCPUs (AMD EPYC), summing to 54 s.", "PBEsol+U search for the lowest filling of the orbitals, 2 runs (18 atoms, 4 k-points, spin-polarised, light settings): 7 to 51 s each on 4 vCPUs (AMD EPYC).", "PBEsol+U relaxation, 2 runs (18 atoms, spin-polarised): 16 s (24 k-points, 5 steps) and 17 s (72 k-points, 2 steps) on 16 vCPUs (AMD EPYC).", "PBEsol+U single point with band energies, 2 runs (18 atoms, 72 k-points, spin-polarised): 17 s (bands at 27 k-points) and 18 s (bands at 53 k-points) on 16 vCPUs (AMD EPYC).", "PBEsol+U DFPT permittivity and Born charges with their ground state (18 atoms, 30 k-points, further k-points of its own for the field's response, spin-polarised): 92 s on 16 vCPUs (AMD EPYC).", "phono3py and FourPhonon, phonon Boltzmann transport with three-phonon scattering and randomly sampled four-phonon processes, after a fit of force constants to given forces (9 atoms, 1,331 three-phonon q-points): 76 s on 16 vCPUs (AMD EPYC).", "Together these used 139 vCPU-hours."]}}